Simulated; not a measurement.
{"formula": "Y4Cu3Zn", "space_group": "Pmmm", "property": "electric field gradients and quadrupole couplings", "method": {"name": "r²SCAN", "program": "dft", "known_error": "In our tests on 74 crystals, 83 quadrupole couplings of various elements lay typically 10% from the measured ones, and within 25% four times in five, though small ones can be far off."}, "notes": ["The gradients are for atoms at rest. Vzz is the tensor's principal value of largest size. A coupling is the size of eQVzz/h, for the isotope's tabulated quadrupole moment Q (Stone, IAEA, INDC(NDS)-0833, 2021). A site's number counts its element's sites in the structure's order."], "caution": "Some of these results are doubtful; see the notes after them.", "values": {"sites": {"Y1": {"Vzz_1e21_V_per_m2": -0.09, "asymmetry": 0.82}, "Y2": {"Vzz_1e21_V_per_m2": -0.63, "asymmetry": 0.54}, "Y3": {"Vzz_1e21_V_per_m2": 0.2, "asymmetry": 0.12}, "Cu1": {"Vzz_1e21_V_per_m2": 0.65, "asymmetry": 0.58, "Vzz_axis": "along c", "isotope": "63Cu", "quadrupole_coupling_size_MHz": 3.48, "highest_NQR_line_MHz": 1.83}, "Cu2": {"Vzz_1e21_V_per_m2": 0.23, "asymmetry": 0.05, "Vzz_axis": "along a", "isotope": "63Cu", "quadrupole_coupling_size_MHz": 1.23, "highest_NQR_line_MHz": 0.617}, "Zn": {"Vzz_1e21_V_per_m2": 0.28, "asymmetry": 0.0, "isotope": "67Zn", "quadrupole_coupling_size_MHz": 0.817, "highest_NQR_line_MHz": 0.245}}}, "structure": {"cell": {"a": 3.498, "b": 4.928, "c": 9.84}, "sites": [["Y", "1a", 0, 0, 0], ["Y", "1c", 0, 0, 0.5], ["Y", "2r", 0, 0.5, 0.245], ["Cu", "1f", 0.5, 0.5, 0], ["Cu", "2s", 0.5, 0, 0.2526], ["Zn", "1h", 0.5, 0.5, 0.5]], "relaxed_in": "r²SCAN", "starting_structure": "a calculated one from the Alexandria database"}, "ground_state": {"method": "r²SCAN", "program": "dft", "energy_above_hull_meV_per_atom": 18, "magnetic_order": "none"}, "notes_on_the_results": {"notes": ["By Löwdin's projections, Cu1's d orbitals hold 9.70 electrons, and dxy + dx²−y² − (dxz + dyz)/2 − dz² is 0.00, with z along the axis of Vzz; Cu2's d orbitals hold 9.70 electrons, and dxy + dx²−y² − (dxz + dyz)/2 − dz² is 0.00, with z along the axis of Vzz. These counts move charge from anions to cations, so they compare only between sites with like neighbours, and to about 0.03 electron. A positive imbalance makes Vzz more positive, but uneven p orbitals, which aren't counted, often outweigh it.", "At Y1, Y2, Y3 and Zn, a coarser mesh of k-points may change the gradient by up to a quarter, or by 0.04 × 10²¹ V/m² where it is small.", "Where the asymmetry is near 1, Vzz's sign and axis say little."]}, "run_times": {"this_property": ["r²SCAN single point with electric field gradients, 2 runs (8 atoms): 18 s (1,100 k-points) and 23 s (2,244 k-points) on 16 vCPUs (AMD EPYC).", "r²SCAN single point (8 atoms, 512 k-points): 38 s on 4 vCPUs (AMD EPYC).", "Together these used 13 vCPU-minutes."]}}